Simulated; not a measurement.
{"formula": "SrLaFeVO6", "space_group": "P1", "property": "Bader charges", "method": {"name": "r²SCAN+U (U = 2.5 eV on Fe and 1 eV on V), with Bader's analysis of the density", "program": "our DFT code", "known_error": "In our tests on over 100 crystals, our DFT code's and VASP's mean charges of an element differed by 0.01 e in the median, and by about 0.3 e at most, in perchlorates, where our DFT code's match a calculation with all the electrons."}, "notes": ["Sites are numbered by element in the order of the structure's list, and are given only where an element's atoms differ by 0.05 e or more.", "A Bader charge is not an oxidation state: in a salt it's usually smaller, and in an alloy it also counts how the atoms share the space.", "Our own script averages the atoms' charges, and gives any maximum of the density on a bond between two like atoms of a non-metal or metalloid to those atoms.", "The remaining notes are on the crystal's structure and ground state.", "In our tests on oxides, the gap in r²SCAN with a U missed measured ones by 0.5 eV on average, and was about as often too wide as too narrow.", "r²SCAN+U can choose the wrong magnetic order, or give one to a crystal that really has none.", "With a U, an order of the d orbitals can distort a crystal far more than it really does."], "caution": "The crystal's structure or ground state is in some doubt; see the notes after the results.", "structure": {"cell": {"a": 5.489, "b": 5.523, "c": 12.349, "alpha": 102.62, "beta": 102.44, "gamma": 91.4}, "sites": [["Sr", "1a", 0, 0, 0], ["Sr", "1a", 0.3182, 0.3299, 0.6659], ["Sr", "1a", 0.6774, 0.6669, 0.3319], ["La", "1a", 0.1796, 0.1629, 0.3323], ["La", "1a", 0.4976, 0.4984, 0.9984], ["La", "1a", 0.806, 0.8233, 0.6659], ["Fe", "1a", 0.2461, 0.747, 0.5001], ["Fe", "1a", 0.4094, 0.9124, 0.8323], ["Fe", "1a", 0.587, 0.0825, 0.1655], ["V", "1a", 0.0871, 0.5816, 0.1659], ["V", "1a", 0.7487, 0.2454, 0.4977], ["V", "1a", 0.914, 0.4121, 0.8334], ["O", "1a", 0.005, 0.5494, 0.9991], ["O", "1a", 0.0105, 0.0148, 0.4787], ["O", "1a", 0.1198, 0.6632, 0.8106], ["O", "1a", 0.1569, 0.5984, 0.3304], ["O", "1a", 0.1931, 0.1992, 0.8525], ["O", "1a", 0.3145, 0.3197, 0.1481], ["O", "1a", 0.3436, 0.8235, 0.1864], ["O", "1a", 0.3455, 0.8784, 0.6659], ["O", "1a", 0.4916, 0.9352, 0.9997], ["O", "1a", 0.4932, 0.4892, 0.5169], ["O", "1a", 0.5142, 0.9839, 0.4799], ["O", "1a", 0.6429, 0.6407, 0.8157], ["O", "1a", 0.6635, 0.2165, 0.3348], ["O", "1a", 0.6964, 0.1755, 0.8532], ["O", "1a", 0.815, 0.3518, 0.144], ["O", "1a", 0.8316, 0.2637, 0.6665], ["O", "1a", 0.8653, 0.8608, 0.1855], ["O", "1a", 0.9753, 0.5204, 0.5218]], "relaxed_in": "r²SCAN+U (U = 2.5 eV on Fe and 1 eV on V)", "starting_structure": "a calculated one from the Materials Project"}, "values": {"mean_charges_e": {"Sr": 1.62, "La": 2.16, "Fe": 1.91, "V": 2.2, "O": -1.32}, "charges_of_unlike_sites_e": {"O1": -1.31, "O2": -1.33, "O3": -1.29, "O4": -1.33, "O5": -1.33, "O6": -1.33, "O7": -1.29, "O8": -1.34, "O9": -1.34, "O10": -1.34, "O11": -1.29, "O12": -1.34, "O13": -1.32, "O14": -1.28, "O15": -1.29, "O16": -1.32, "O17": -1.34, "O18": -1.29}, "mean_basin_volumes_Å3": {"Sr": 15.2, "La": 17.5, "Fe": 7.2, "V": 6.7, "O": 12.0}}, "ground_state": {"method": "r²SCAN+U", "program": "our DFT code", "energy_above_hull_meV_per_atom": 34, "magnetic_order": "antiferromagnetic"}, "notes_on_the_results": {"notes": ["The remaining notes are on the crystal's structure and ground state.", "The crystal's relaxation began in space group I-4m2 with 30 atoms in the primitive cell, and didn't keep that symmetry.", "The lowest calculated mixture of competing phases rests on the fitted energy of Fe, with which that metal's compounds are usually off by 0.1 eV for each of its atoms, and seldom by over 0.3. Alloys and other metal-rich compounds of Fe are left out in r²SCAN+U, and one of them might lower the mixture."]}, "run_times": {"this_property": ["Our DFT code, r²SCAN+U single point with Bader charges (60 atoms, 60 k-points, spin-polarised): 6.0 min on 16 vCPUs (AMD EPYC)."]}}